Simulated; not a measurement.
{"formula": "Mn2OF3", "space_group": "Cmcm", "property": "magnetic ground state among collinear orders", "method": {"name": "r²SCAN+U (U = 1.7 eV on Mn)", "program": "dft", "known_error": "On oxides and halides with a U in our tests, it told rightly whether a magnet has a net moment or is an antiferromagnet in 158 of 184, missed measured ordered moments by 0.3 μB on average, and gave an order to 10 of 11 that really have none. Its competing phases and elements may have used any of our builds. Put on one zero, their energies agreed within 0.13 meV per atom in nine of ten, but about one magnetic run in fifty ended in another state."}, "notes": ["The moments are spins alone, and a site's is that within a sphere whose radius is about 0.4 of its atom's shortest bond.", "A label such as Mn1 counts that element's sites, in the structure's order.", "In our tests on five chlorides and bromides, the gap in r²SCAN with a U was up to 1.5 eV too narrow. We have tested no fluoride, whose gap may be several eV too narrow."], "caution": "Some of these results are doubtful; see the notes after them.", "values": {"magnetic_order": "antiferromagnetic", "kind_of_order_is_decided_in_this_method": true, "net_moment_μB_per_formula_unit": 0.0, "site_moments_μB": {"Mn1": [3.54, -3.54], "Mn2": [3.58, -3.58], "Mn3": [4.02, -4.02], "O": [0.07, -0.07], "F1": [0.04, -0.04], "F2": [0.04, -0.04]}, "list_of_orders": [{"order": "the ground state's order (spins opposed in none of the Mn1–Mn2 pairs at 3.10 Å, none of the Mn3–Mn3 pairs at 3.14 Å, none of the Mn1–Mn3 pairs at 3.43 Å, all of the Mn2–Mn3 pairs at 3.83 Å, all of the Mn1–Mn3 pairs at 3.84 Å and none of the Mn2–Mn3 pairs at 3.85 Å)", "energy_meV_per_magnetic_atom": -0.8}, {"order": "parallel spins", "energy_meV_per_magnetic_atom": 0}, {"order": "spins opposed in none of the Mn1–Mn2 pairs at 3.10 Å, all of the Mn3–Mn3 pairs at 3.14 Å, none of the Mn1–Mn3 pairs at 3.43 Å, half of the Mn2–Mn3 pairs at 3.83 Å, half of the Mn1–Mn3 pairs at 3.84 Å and all of the Mn2–Mn3 pairs at 3.85 Å", "energy_meV_per_magnetic_atom": 7.8}, {"order": "spins opposed in all of the Mn1–Mn2 pairs at 3.10 Å, none of the Mn3–Mn3 pairs at 3.14 Å, all of the Mn1–Mn3 pairs at 3.43 Å, all of the Mn2–Mn3 pairs at 3.83 Å, none of the Mn1–Mn3 pairs at 3.84 Å and none of the Mn2–Mn3 pairs at 3.85 Å", "energy_meV_per_magnetic_atom": 40}]}, "structure": {"cell": {"a": 7.009, "b": 6.683, "c": 12.338}, "sites": [["Mn", "4a", 0, 0, 0], ["Mn", "4c", 0, 0.0119, 0.25], ["Mn", "8f", 0, 0.4596, 0.6249], ["O", "8f", 0, 0.1627, 0.6262], ["F", "8e", 0.2928, 0, 0], ["F", "8f", 0, 0.2183, 0.1298], ["F", "8g", 0.1972, 0.5276, 0.25]], "relaxed_in": "r²SCAN+U (U = 1.7 eV on Mn)", "starting_structure": "a calculated one from the Materials Project"}, "ground_state": {"method": "r²SCAN+U", "program": "dft", "energy_above_hull_meV_per_atom": 50}, "notes_on_the_results": {"notes": ["By their coarse meshes of k-points, the list's energies can be several meV off.", "Another structure of this formula, one from the Materials Project in space group Imma, lies 19 meV per atom below the crystal.", "Spins are parallel out to 3.51 Å, and opposed in all of the Mn2–Mn3 pairs at 3.83 Å and in all of the Mn1–Mn3 pairs at 3.84 Å. The spins form alternating (100) layers, 3.5 Å apart.", "This is the lowest state found from 16 collinear starts. The list's distances and energies, per Mn, are from rougher runs with fewer k-points, on the structure relaxed from parallel spins. With the two compared states relaxed and with the full k-points, this state lies 1.6 meV per Mn below parallel spins. The list leaves out further states, from +19.6 up. In the list, the state at 0 is a metal.", "The electrons with a U may settle in several states, and this is the lowest that a search found in this cell."]}}